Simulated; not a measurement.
{"formula": "SrPt4Tl", "space_group": "F-43m", "property": "Bader charges", "method": {"name": "r²SCAN, with Bader's analysis of the density", "program": "our DFT code", "known_error": "In our tests on over 100 crystals, our DFT code's and VASP's mean charges of an element differed by 0.01 e in the median, and by about 0.3 e at most, in perchlorates, where our DFT code's match a calculation with all the electrons."}, "notes": ["A Bader charge is not an oxidation state: in a salt it's usually smaller, and in an alloy it also counts how the atoms share the space.", "Our own script averages the atoms' charges, and gives any maximum of the density on a bond between two like atoms of a non-metal or metalloid to those atoms.", "Electrons between the atoms, as in an electride, count as an atom's unless the density has a maximum there.", "The values leave out spin–orbit coupling."], "structure": {"cell": {"a": 7.729}, "sites": [["Sr", "4a", 0, 0, 0], ["Pt", "16e", 0.6245, 0.6245, 0.6245], ["Tl", "4c", 0.25, 0.25, 0.25]], "relaxed_in": "r²SCAN", "starting_structure": "a calculated one from the Alexandria database"}, "values": {"mean_charges_e": {"Sr": 1.41, "Pt": -0.47, "Tl": 0.46}, "mean_basin_volumes_Å3": {"Sr": 15.8, "Pt": 19.7, "Tl": 20.9}}, "ground_state": {"method": "r²SCAN", "program": "our DFT code", "energy_above_hull_meV_per_atom": 0, "magnetic_order": "none"}, "run_times": {"this_property": ["Our DFT code, r²SCAN single point with Bader charges (6 atoms, 9×9×9 k-mesh): 7 s on 4 vCPUs (AMD EPYC)."]}}